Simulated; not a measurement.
{"formula": "BaPd2GeSb", "space_group": "P4/nmm", "property": "optical response and colour of a metal", "method": {"name": "r²SCAN", "program": "dft", "known_error": "In our tests on 21 metals, its reflectance near 633 nm missed the measured one by 4 percentage points in the median, but by 19 to 28 in copper, TiN and AuAl₂, and in an earlier test by 38 in VN."}, "notes": ["The spectrum is that of independent particles, without local fields or spin–orbit coupling. The free electrons' damping isn't calculated, but taken as 0.1 eV. The transitions between bands are smeared by 0.1 eV, and their lifetimes, which would smooth peaks and dips, are left out.", "A reflectance is a flat surface's at normal incidence, and the colour is that of its mirror reflection in daylight. They and ε are means over polarisations. The film is free-standing and has that mean ε, and the sunlight is AM1.5G. The sphere is far smaller than the wavelength, and a value for a range is a mean over photon energy. The dip is the lowest clear local minimum from 390 to 750 nm, and its place is only rough.", "The lowest plasmon is taken as the first energy at which ε₁ rises through zero with an ε₂ under 2, or under 5 if that zero is sharp. The strongest peak of energy loss can lie far higher. Over 8 eV ε₁ often grazes zero, so the plasmon can be many eV wide, and another zero could have counted. Its energy hasn't been tested against measurement."], "structure": {"origin_choice": 2, "cell": {"a": 4.633, "c": 10.626}, "sites": [["Ba", "2c", 0.25, 0.25, 0.2594], ["Pd", "2a", 0.75, 0.25, 0], ["Pd", "2c", 0.25, 0.25, 0.6085], ["Ge", "2b", 0.75, 0.25, 0.5], ["Sb", "2c", 0.25, 0.25, 0.8701]], "relaxed_in": "r²SCAN", "starting_structure": "a calculated one from the Open Quantum Materials Database"}, "values": {"unscreened_plasma_energy_of_free_electrons_eV": 4.6, "least_unscreened_plasma_energy_over_polarisations_eV": 3.3, "polarisation_of_plasmon_and_onset": "across c", "lowest_plasmon_eV": 12.06, "interband_onset_eV": null, "reflectance_percent": {"450 nm": 21, "550 nm": 59, "633 nm": 64, "650 nm": 63}, "permittivity_at_633_nm": {"ε1": -7.5, "ε2": 8.7}, "dip_in_reflectance": {"wavelength_nm": 460, "reflectance_percent": 21}, "interband_ε2": {"0.5 eV": 65, "0.75 eV": 38, "1 eV": 26, "1.25 eV": 20, "1.5 eV": 14, "2 eV": 7.9, "3 eV": 5.0, "5 eV": 6.5}, "plasmonic_quality_−ε1/ε2_at_633_nm": 0.86, "colour_CIELAB": {"L*": 80, "a*": -4, "b*": 40, "C*": 40}, "sunlight_absorbed_by_an_opaque_piece_percent": 39, "daylight_through_a_10_nm_film_percent": 55, "width_of_hyperbolic_range_eV": 0.0, "absorption_of_a_small_sphere_in_water_um2_per_um3": {"400 to 700 nm": 33, "700 to 1350 nm": 6.3}, "mean_interband_ε2_from_800_to_2500_nm": 30}, "ground_state": {"method": "r²SCAN", "program": "dft", "energy_above_hull_meV_per_atom": 30, "magnetic_order": "none"}, "notes_on_the_results": {"notes": ["The free electrons' plasma energy is 4.60 eV (5.1 across c and 3.3 along c). The plasmon is given for light polarised across c, where the crystal conducts best. That polarisation's ε₁ first rises through zero at 2.61 eV, but with an ε₂ of 4.3 that is too damped to count as a plasmon. With such a loss a zero counts only if its width is under a fifth of its energy, and this one's width is 0.62 eV. The lowest zero that is sharp, or has little loss, is the plasmon at 12.06 eV. By axis, the lowest plasmons are: none under 8 eV (a zero at 2.61 eV is too damped) across c and 2.61 eV along c.", "Up to 8 eV, the mean ε₂ of the transitions between bands has a local peak of 7.9 at 4.4 eV. For light polarised across c, the ε₂ of the transitions between bands is already over 1 at 0.3 eV, the lowest energy that is looked at, so no onset is given. A clear window, in which it stays under 1 just above the plasmon, is looked for only where the plasmon lies under 5 eV.", "At 633 nm, by axis, ε is −6.4 + 9.6i across c and −9.6 + 6.8i along c. Depending on the polarisation, it reflects 59% across c and 72% along c, a contrast of 13 points.", "Between 0.5 and 5 eV, a small sphere of it in water absorbs with its most prominent peak at 2.38 eV, where its cross-section for each volume is 65 μm² per μm³ and ε is −3.0 + 2.5i. The sphere's plasmon needs ε₁ near −3.5 and a small ε₂.", "From 7.20 eV to 7.66 eV, ε₁ is negative for one polarisation and positive for another, and that is the widest of several such stretches. But to count as hyperbolic it has to be larger in size than ε₂ in both, and no such range is 0.05 eV wide. Within that stretch it comes nearest at 7.49 eV, where ε is −0.43 + 5.6i across c and 0.41 + 5.2i along c."]}, "run_times": {"this_property": ["r²SCAN single point with independent-particle optics (10 atoms, 256 k-points, 128-point k-mesh for the optics, 173 bands, k·p interpolation between the k-points): 1.9 min on 4 vCPUs (AMD EPYC)."]}}